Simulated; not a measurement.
{"formula": "Pd4SnSb", "space_group": "Pnma", "property": "orbital make-up of the electronic states", "method": {"name": "r²SCAN, with Löwdin's projections of the states", "program": "our DFT code", "known_error": "In our tests on 61 crystals, our DFT code and VASP agreed within 0.05 eV on a centre and 1 point on a share nine times in ten, but another choice of orbitals often changes a share by 10 to 60% of itself, and typically moves a centre by 0.1 eV, or by 0.3 for an early metal's d and 0.7 for a metal's p."}, "notes": ["Our DFT code projects the states on free atoms' orbitals, made orthogonal by Löwdin's method, and our own script averages over energy, so counts and shares are approximate.", "A shell's centre is the mean energy of the middle 80% of its filled states, over all its element's atoms, and its marks are the means around their 10% and 90% points. Its count includes its share of the bonds, so a formally empty shell has one too.", "Energies are from the Fermi level, and states are counted down to −12 eV, or −17 for Sn 5s, Sn 5p, Sb 5s and Sb 5p. A shell may have gaps between its marks, so its centre is a mean and needn't be a level. Weight in a distant band can pull a mark far out, and the centre too.", "Densities of states are of both spins, and are converged to about 5%, except beside narrow peaks and in dips. Those at the Fermi level are averaged over about 0.1 eV, so beside a steep edge they take in its tail.", "The rest of the states lies in shells that aren't named, such as most elements' outer s, or in no orbital, as between the atoms. Most metals' empty p shells aren't projected on, so their neighbours' counts and shares take in part of that weight.", "These states are calculated without spin–orbit coupling, which would split Sb 5p and Sn 5p."], "values": {"filled_shells": {"Pd 4d": {"electrons_per_atom": 9.4, "centre_eV": -3.26, "lower_mark_eV": -5.2, "upper_mark_eV": -1.8}, "Sn 5s": {"electrons_per_atom": 1.4, "centre_eV": -8.17, "lower_mark_eV": -10.0, "upper_mark_eV": -2.1}, "Sn 5p": {"electrons_per_atom": 2.6, "centre_eV": -3.99, "lower_mark_eV": -6.6, "upper_mark_eV": -0.9}, "Sb 5s": {"electrons_per_atom": 1.6, "centre_eV": -10.35, "lower_mark_eV": -12.1, "upper_mark_eV": -2.6}, "Sb 5p": {"electrons_per_atom": 3.3, "centre_eV": -4.69, "lower_mark_eV": -6.7, "upper_mark_eV": -1.0}}, "states_at_the_fermi_level_per_eV_per_atom": 0.25, "mean_states_per_eV_per_atom_in_ranges_from_the_fermi_level": {"−1.5 to 0 eV": 0.39, "−0.3 to 0 eV": 0.24, "0 to 0.3 eV": 0.27, "0 to 1.5 eV": 0.36}, "shares_at_the_fermi_level_percent": {"Pd 4d": 42, "Sb 5p": 22, "Sn 5p": 18, "Sn 5s": 4, "Sb 5s": 3, "the rest": 11}, "states_at_the_fermi_level_per_eV_per_atom_of_its_element": {"Pd 4d": 0.16, "Sn 5s": 0.054, "Sn 5p": 0.27, "Sb 5s": 0.049, "Sb 5p": 0.34}}, "structure": {"cell": {"a": 7.403, "b": 3.228, "c": 17.241}, "sites": [["Pd", "4c", 0.0508, 0.25, 0.0665], ["Pd", "4c", 0.0575, 0.25, 0.7972], ["Pd", "4c", 0.1098, 0.25, 0.3297], ["Pd", "4c", 0.1136, 0.25, 0.5604], ["Sn", "4c", 0.2572, 0.25, 0.1898], ["Sb", "4c", 0.2483, 0.25, 0.9384]], "relaxed_in": "r²SCAN", "starting_structure": "a calculated one from the Alexandria database"}, "ground_state": {"method": "r²SCAN", "program": "our DFT code", "energy_above_hull_meV_per_atom": 13, "magnetic_order": "none"}, "notes_on_the_results": {"notes": ["Within 1.5 eV of the Fermi level the density of states, per eV and atom and averaged over about 0.1 eV, is highest (0.73) at the lower end of that range. Within 1.5 eV of the Fermi level it is lowest (0.23) at −0.40 eV."]}, "run_times": {"this_property": ["Our DFT code, r²SCAN single point with density of states (24 atoms, 165 k-points, 720-point k-mesh for the density of states): 2.5 min on 16 vCPUs (Intel Xeon)."]}}